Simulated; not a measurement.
{"formula": "Sc4Pt2In5", "space_group": "P2/m", "property": "relaxed structure and formation energy", "method": {"name": "r²SCAN", "program": "dft", "known_error": "On alloys and other crystals with few anions or none in our tests, it missed measured formation enthalpies by 0.05 eV per atom and volumes by 1.5% on average. Its competing phases and elements may have used any of our builds. Put on one zero, their energies agreed within 0.13 meV per atom in nine of ten, but about one magnetic run in fifty ended in another state."}, "notes": ["A learned potential took the relaxation's first steps, and DFT finished it. No distortion of lower symmetry was looked for, except any that an order of spins or orbitals brings, so the crystal may be unstable against one.", "The values with spin–orbit coupling rest on a further run, with no atom moved. All the others leave it out.", "The hull is built from a list of measured and predicted phases of these elements, in the same method. Most of those were relaxed by a learned potential and then loosely by DFT, which in a few left the potential's cell as it was.", "In our tests the cohesive energies of 22 transition metals missed by 0.4 eV per atom on average, and a compound carries its elements' errors in proportion.", "The states at the Fermi level are averaged over about 0.1 eV.", "A label such as Sc1 counts that element's sites, in the structure's order.", "The formation energy is relative to hcp Sc (ferromagnetic in r²SCAN, unlike the real metal; the moments lower that metal by about 40 meV per Sc atom), fcc Pt and tetragonal In.", "Our list of phases has no other structure of this formula, so none was compared."], "values": {"formation_energy_eV_per_atom": -0.802, "energy_above_hull_meV_per_atom": 23, "cohesive_energy_eV_per_atom": 4.39, "band_gap_eV": 0.0, "states_at_fermi_level_per_eV_per_atom": 0.52, "unenhanced_sommerfeld_coefficient_mJ_per_K2_per_mol_of_atoms": 1.23, "density_g_per_cm3": 8.05, "volume_Å3_per_atom": 21.45, "magnetic_order": "none", "formation_energy_with_spin_orbit_eV_per_atom": -0.8, "band_gap_with_spin_orbit_eV": 0.0, "states_at_fermi_level_with_spin_orbit_per_eV_per_atom": 0.5, "dimensions_of_bonding": 3, "is_polar": false, "nearest_neighbours_Å": {"Sc–Pt": 2.7, "Pt–In": 2.83, "In–In": 2.98}, "neighbours": {"Sc1": "4 Pt (2 at 2.78 and 2 at 2.80 Å), 6 In (2 at 3.19 and 4 at 3.25 Å) and 3 Sc (2 at 3.34 and 1 at 3.50 Å)", "Sc2": "2 Pt at 2.70 Å (76° apart), 8 In at 3.10 to 3.25 Å and 2 Sc at 3.34 Å", "Pt": "6 Sc (2 at 2.70, 2 at 2.78 and 2 at 2.80 Å), 1 Pt at 2.81 Å and 2 In at 2.83 and 2.88 Å", "In1": "6 In (2 at 2.98, 2 at 3.10 and 2 at 3.34 Å) and 4 Sc at 3.11 Å", "In2": "1 Pt at 2.88 Å, 5 In at 3.10 to 3.34 Å and 6 Sc (2 at 3.19 and 4 at 3.25 Å)", "In3": "1 Pt at 2.83 Å, 5 In at 2.98 to 3.41 Å and 6 Sc (2 at 3.10, 2 at 3.18 and 2 at 3.25 Å)"}, "lowest_mixture_of_other_formulas": [{"formula": "Sc3Pt2In3", "space_group": "P-62m", "share_of_atoms": 0.727, "formation_energy_eV_per_atom": -0.958, "structure_is_from": "OQMD"}, {"formula": "ScIn2", "space_group": "Cmmm", "share_of_atoms": 0.273, "formation_energy_eV_per_atom": -0.467, "structure_is_from": "the Materials Project"}], "energy_above_that_mixture_meV_per_atom": 23}, "structure": {"cell": {"a": 7.542, "b": 3.335, "c": 9.405, "beta": 94.17}, "sites": [["Sc", "2m", 0.288, 0, 0.5642], ["Sc", "2m", 0.3111, 0, 0.1456], ["Pt", "2n", 0.4213, 0.5, 0.3601], ["In", "1b", 0, 0.5, 0], ["In", "2n", 0.0385, 0.5, 0.3302], ["In", "2n", 0.3425, 0.5, 0.8604]], "relaxed_in": "r²SCAN", "before_relaxation": {"source": "a calculated one from the Alexandria database", "space_group": "P2/m", "cell": {"a": 7.605, "b": 3.345, "c": 9.445, "beta": 94.09}, "sites": [["Sc", "2m", 0.2899, 0, 0.5658], ["Sc", "2m", 0.3092, 0, 0.1457], ["Pt", "2n", 0.4206, 0.5, 0.3603], ["In", "1b", 0, 0.5, 0], ["In", "2n", 0.0381, 0.5, 0.3308], ["In", "2n", 0.3446, 0.5, 0.8624]]}}, "notes_on_the_results": {"notes": ["The relaxed crystal is itself among the listed phases, one from Alexandria.", "No lower state came from starting with parallel or opposed spins."]}, "run_times": {"relaxation_and_ground_state": ["The learned potential PET-MAD, first guess at the structure, which DFT may not use (11 atoms): 18 s on 4 vCPUs (AMD EPYC).", "r²SCAN single point, 3 runs (11 atoms): from 16 s (144 k-points, light settings) to 18 s (48 k-points, spin-polarised) on 4 vCPUs (AMD EPYC), summing to 51 s.", "r²SCAN single point, 9 runs: from 9 s (11 atoms, 140 k-points, spin-polarised, light settings) to 22 s (22 atoms, 72 k-points, spin-polarised, light settings) on 16 vCPUs, summing to 2.0 min.", "r²SCAN relaxation, 2 runs (11 atoms): 17 s (160 k-points, 6 steps) and 20 s (360 k-points, 4 steps) on 16 vCPUs (AMD EPYC).", "r²SCAN single point with band energies (11 atoms, 192 k-points, bands at 289 k-points): 19 s on 16 vCPUs (AMD EPYC).", "r²SCAN single point with density of states (11 atoms, 108 k-points, 864-point k-mesh for the density of states): 11 s on 16 vCPUs (AMD EPYC).", "r²SCAN+SOC single point with density of states (11 atoms, 108 k-points, 864-point k-mesh for the density of states): 59 s on 16 vCPUs (AMD EPYC).", "Together these used 71 vCPU-minutes."]}}